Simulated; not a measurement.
{"formula": "MgS", "space_group": "Pm-3n", "property": "refractive index and optical absorption", "method": {"name": "r²SCAN+rVV10 by independent particles, moved to HSE06's gap, without excitons, local fields, phonons or spin–orbit coupling", "program": "dft", "known_error": "In our tests on 54 crystals with direct gaps over 1.2 eV, it missed the refractive index measured below the gap by 3% on average, while Abbe numbers were about a quarter too high, and absorption near the edge was often only half the measured."}, "notes": ["The remaining notes are on the crystal's structure and ground state.", "The gap in r²SCAN+rVV10 is typically 20 to 30% too narrow, by our tests."], "structure": {"cell": {"a": 6.928}, "sites": [["Mg", "6c", 0.25, 0, 0.5], ["S", "6d", 0.25, 0.5, 0]], "relaxed_in": "r²SCAN+rVV10", "starting_structure": "a calculated one from the Alexandria database"}, "values": {"refractive_index_at_long_wavelengths": 1.81, "electronic_permittivity": 3.28, "refractive_index_at_589_nm": 1.86, "abbe_number": 26, "onset_of_direct_absorption_at_1_per_μm_eV": 4.17, "onset_above_band_gap_eV": 0.09, "onset_of_direct_absorption_at_10_per_μm_eV": 5.65, "direct_absorption_at_589_nm_per_μm": 0, "efficiency_of_an_ideal_solar_cell_0.5_μm_thick_by_direct_absorption_percent": 0.0}, "measured": ["Measured on MgS (rock-salt, Fm-3m): electronic permittivity 5.11.", "Measured on MgS (rock salt, Fm-3m): electronic permittivity 5.1.", "Measured on MgS (B1, Fm-3m): refractive index 2.271 (at 589 nm).", "Measured on MgS (Fm-3m): refractive index 2.271 (at 589 nm, 298 K)."], "ground_state": {"method": "r²SCAN+rVV10", "program": "dft", "energy_above_hull_meV_per_atom": 173, "magnetic_order": "none"}, "notes_on_the_results": {"notes": ["Every transition is moved up by 0.65 eV, which makes the least direct gap 4.09 eV, as in HSE06. That is also its band gap.", "The transition across r²SCAN+rVV10's least direct gap, at Γ, is allowed: its Kane energy 2|p|²/m is 2.16 eV, as a mean over polarisations. That is summed over the 3 transitions within about 0.03 eV of the lowest.", "Up to 11 eV, the mean ε₂, smoothed by 0.1 eV, has peaks of 7.4 at 8.0 eV and 6.2 at 9.0 eV.", "The onsets share the error of HSE06's gap. In our tests on crystals other than halides to which it gave 4 to 6 eV, HSE06 missed 14 measured band gaps by 0.4 eV on average, nearly always too narrow, and 28 edges of absorption by as much, either way.", "The remaining notes are on the crystal's structure and ground state.", "The crystal lies 173 meV per atom above another structure of this formula, a measured one (COD 9008672) in space group Fm-3m."]}, "run_times": {"this_property": ["HSE06 single point with band energies (12 atoms, 3×3×3 k-mesh, bands at 2 k-points): 29 s on 16 vCPUs (Intel Xeon).", "r²SCAN+rVV10 single point with independent-particle optics (12 atoms, 54 k-points, 108 bands, k·p interpolation between the k-points): 43 s on 4 vCPUs (Intel Xeon).", "r²SCAN+rVV10 single point with independent-particle optics (12 atoms, 54 k-points, 1 k-point for the optics, 26 empty bands): 21 s on 4 vCPUs (Intel Xeon).", "Together these used 12 vCPU-minutes."]}}